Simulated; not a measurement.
{"formula": "AlO(OH)", "space_group": "Pnma", "property": "refractive index and optical absorption", "method": {"name": "r²SCAN by independent particles, moved to HSE06's gap, without excitons, local fields, phonons or spin–orbit coupling", "program": "dft", "known_error": "In our tests on 54 crystals with direct gaps over 1.2 eV, it missed the refractive index measured below the gap by 3% on average, while Abbe numbers were about a quarter too high, and absorption near the edge was often only half the measured."}, "notes": ["The onsets share the error of HSE06's gap. In our tests on 19 crystals other than halides to which it gave over 6 eV, HSE06 missed the measured gap, mostly an edge of absorption, by 0.65 eV on average, and was usually too narrow.", "The remaining notes are on the crystal's structure and ground state.", "The gap in r²SCAN is typically 20 to 30% too narrow, by our tests."], "values": {"refractive_index_at_long_wavelengths": 1.67, "electronic_permittivity": 2.78, "refractive_index_at_589_nm": 1.68, "refractive_index_at_589_nm_by_polarisation": {"along a": 1.68, "along b": 1.66, "along c": 1.7}, "birefringence_at_long_wavelengths": 0.045, "birefringence_at_589_nm": 0.046, "abbe_number": 94, "onset_of_direct_absorption_at_1_per_μm_eV": 7.94, "onset_above_band_gap_eV": 0.3, "onset_of_direct_absorption_at_10_per_μm_eV": 8.53, "direct_absorption_at_589_nm_per_μm": 0, "efficiency_of_an_ideal_solar_cell_0.5_μm_thick_by_direct_absorption_percent": 0.0}, "measured": ["Measured: refractive index 1.75 (diaspore, at 589 nm).", "Measured: refractive index 1.72 (diaspore, at 589 nm, single value).", "Measured: refractive index 1.71 (diaspore, at 589 nm, mean over polarisations).", "Measured: size of the birefringence 0.048 (diaspore, at 589 nm, gamma minus alpha).", "Measured: size of the birefringence 0.048 (diaspore, single crystal, at 589 nm)."], "structure": {"cell": {"a": 9.417, "b": 2.843, "c": 4.398}, "sites": [["Al", "4c", 0.1443, 0.25, 0.0466], ["O", "4c", 0.3014, 0.25, 0.7901], ["O", "4c", 0.4462, 0.25, 0.3035], ["H", "4c", 0.4114, 0.25, 0.0899]], "relaxed_in": "r²SCAN", "starting_structure": "a measured one from the Crystallography Open Database"}, "ground_state": {"method": "r²SCAN", "program": "dft", "energy_above_hull_meV_per_atom": 0, "magnetic_order": "none"}, "notes_on_the_results": {"notes": ["Every transition is moved up by 1.06 eV, which makes the least direct gap 7.63 eV, as in HSE06. That is also its band gap.", "The transition across r²SCAN's least direct gap, at Γ, is forbidden or nearly so: its Kane energy 2|p|²/m is under 0.01 eV. The first transition at that point whose mean Kane energy is 1 eV or more lies 0.28 eV higher.", "Direct absorption that is under 1 per μm, but can still matter in a thick piece, begins at the least direct gap of 7.63 eV.", "Some polarisation reaches 1 per μm at 7.90 eV, and at 8.28 eV all of them do, a spread of 0.38 eV. By axis, it is first reached at 7.96 eV along a, 8.28 eV along b and 7.90 eV along c."]}, "run_times": {"this_property": ["HSE06 single point (16 atoms, 64 k-points): 12 s on 16 vCPUs (AMD EPYC).", "r²SCAN single point with independent-particle optics, 2 runs (16 atoms, 140 k-points): 9 s (1 k-point for the optics, 28 empty bands) and 2.5 min (37 empty bands) on 4 vCPUs (AMD EPYC).", "Together these used 14 vCPU-minutes."]}}